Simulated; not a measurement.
{"formula": "NiPdPtAu", "space_group": "P4mm", "property": "magnetic ground state among collinear orders", "method": {"name": "r²SCAN", "program": "dft", "known_error": "On metals of V to Ni other than oxides and halides in our tests, it told rightly whether a magnet has a net moment or is an antiferromagnet in 82 of 96, made strong magnets' net moments 14% too large on average, and gave moments to 13 of 22 that have no magnetic order. Its competing phases and elements may have used any of our builds. Put on one zero, their energies agreed within 0.13 meV per atom in nine of ten, but about one magnetic run in fifty ended in another state."}, "notes": ["The moments are spins alone, and a site's is that within a sphere whose radius is about 0.4 of its atom's shortest bond.", "The values with spin–orbit coupling rest on a further run, with no atom moved and the spins started along c. All the others leave it out.", "Moments that are too large can reverse the polarisation's sign, as they do in iron.", "In our tests r²SCAN made most magnetic metals' net moments too large, a few by over half. A weak moment can be several times too large, and even a large one may not be real."], "caution": "Some of these results are doubtful; see the notes after them.", "values": {"magnetic_order": "ferromagnetic", "kind_of_order_is_decided_in_this_method": true, "net_moment_μB_per_formula_unit": 1.61, "magnetisation_T": 0.32, "site_moments_μB": {"Ni": 1.12, "Pd": 0.26, "Pt": 0.32}, "spin_polarisation_at_fermi_level_percent": -55, "with_spin_orbit": {"sizes_of_spin_moments_μB": {"Ni": 1.09, "Pd": 0.25, "Pt": 0.3}, "net_spin_moment_μB_per_formula_unit": 1.56}, "without_it_on_the_same_k_points": {"sizes_of_spin_moments_μB": {"Ni": 1.12, "Pd": 0.26, "Pt": 0.32}, "net_spin_moment_μB_per_formula_unit": 1.61}, "list_of_orders": [{"order": "parallel spins", "energy_meV_per_magnetic_atom": 0}, {"order": "spins opposed in none of the Ni–Ni pairs at 2.80 Å and all at 7.50 Å", "energy_meV_per_magnetic_atom": 23}, {"order": "spins opposed in none of the Ni–Ni pairs at 2.80 Å and half at 7.50 Å", "energy_meV_per_magnetic_atom": 23}, {"order": "spins opposed in 1/4 of the Ni–Ni pairs at 2.80 Å and none at 7.50 Å", "energy_meV_per_magnetic_atom": 67}, {"order": "spins opposed in all of the Ni–Ni pairs at 2.80 Å and none at 7.50 Å", "energy_meV_per_magnetic_atom": 77}]}, "structure": {"cell": {"a": 2.801, "c": 7.478}, "sites": [["Ni", "1a", 0, 0, 0], ["Pd", "1b", 0.5, 0.5, 0.2213], ["Pt", "1b", 0.5, 0.5, 0.7824], ["Au", "1a", 0, 0, 0.4982]], "relaxed_in": "r²SCAN", "starting_structure": "a calculated one from the Alexandria database"}, "ground_state": {"method": "r²SCAN", "program": "dft", "energy_above_hull_meV_per_atom": 70}, "notes_on_the_results": {"notes": ["By their coarse meshes of k-points, the list's energies can be several meV off.", "The polarisation is averaged over about 0.1 eV, and is negative since it favours the minority spin.", "This is the lowest state found from 12 collinear starts. The list's distances and energies, per Ni, are from rougher runs with fewer k-points, on the structure relaxed from parallel spins. With the two compared states relaxed and with the full k-points, the best other state lies 4.9 meV per Ni higher. The list leaves out further states, from +72 up."]}}